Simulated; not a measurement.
{"formula": "BaPt(CN)4·4H2O", "space_group": "C2/c", "property": "Bader charges", "method": {"name": "r²SCAN+rVV10, with Bader's analysis of the density", "program": "our DFT code", "known_error": "In our tests on over 100 crystals, our DFT code's and VASP's mean charges of an element differed by 0.01 e in the median, and by about 0.3 e at most, in perchlorates, where our DFT code's match a calculation with all the electrons."}, "notes": ["A Bader charge is not an oxidation state: in a salt it's usually smaller, and in an alloy it also counts how the atoms share the space.", "Our own script averages the atoms' charges, and gives any maximum of the density on a bond between two like atoms of a non-metal or metalloid to those atoms.", "The values leave out spin–orbit coupling.", "The remaining notes are on the crystal's structure and ground state.", "In our tests on compounds of Rh, Ir, Pd, Pt or Au with oxygen or a halogen, the gap in r²SCAN+rVV10 was typically 30 to 50% narrower than HSE06's, which may itself be too wide.", "With spin–orbit coupling a gap in r²SCAN+rVV10 is usually too narrow, so it needn't be nearer the real one than the gap without."], "structure": {"cell": {"a": 12.199, "b": 13.808, "c": 6.329, "beta": 108.53}, "sites": [["Ba", "4e", 0, 0.3671, 0.25], ["Pt", "4a", 0, 0, 0], ["C", "8f", 0.0693, 0.1306, 0.0433], ["C", "8f", 0.1543, 0.0623, 0.5819], ["O", "8f", 0.097, 0.4531, 0.9442], ["O", "8f", 0.1383, 0.3107, 0.6825], ["N", "8f", 0.1066, 0.209, 0.0684], ["N", "8f", 0.2438, 0.1005, 0.6273], ["H", "8f", 0.1128, 0.406, 0.8405], ["H", "8f", 0.1256, 0.2605, 0.7803], ["H", "8f", 0.1716, 0.46, 0.0588], ["H", "8f", 0.2208, 0.3069, 0.7047]], "relaxed_in": "r²SCAN+rVV10", "starting_structure": "a calculated one from the Open Quantum Materials Database"}, "values": {"mean_charges_e": {"Ba": 1.71, "Pt": 0.65, "C": 0.88, "O": -1.24, "N": -1.47, "H": 0.62}, "mean_basin_volumes_Å3": {"Ba": 24.0, "Pt": 18.1, "C": 10.6, "O": 17.1, "N": 20.6, "H": 2.2}}, "ground_state": {"method": "r²SCAN+rVV10", "program": "our DFT code", "energy_above_hull_meV_per_atom": 151, "magnetic_order": "none"}, "run_times": {"this_property": ["Our DFT code, r²SCAN+rVV10 single point with Bader charges (44 atoms, 80 k-points): 27 s on 16 vCPUs (AMD EPYC)."]}}